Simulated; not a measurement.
{"formula": "NaMnICl2", "space_group": "P2_1/m", "property": "refractive index and optical absorption", "method": {"name": "r²SCAN+U+rVV10 by independent particles, moved to HSE06's gap, without excitons, local fields, phonons or spin–orbit coupling", "program": "dft", "known_error": "We have no test on magnets, and in our tests on 54 other crystals with direct gaps over 1.2 eV, it missed the refractive index measured below the gap by 3% on average."}, "notes": ["In a magnet one shift for all transitions is crude, and those within an ion's own shell, which colour many such crystals, are missing. If p, d or f levels of I form a band edge, spin–orbit coupling mixes them, which can brighten a weak or forbidden transition, though not one that parity forbids, and can shrink the spread between polarisations.", "Spin–orbit coupling, which is left out, narrows the band gap by an estimated 0.15 eV, and may move the onsets by as much.", "The onsets share the error of HSE06's gap. We have no test on such salts of divalent manganese, and in our tests on ten ionic halides without moments, to which it gave 4 to 6 eV, HSE06 was 1.1 to 2.6 eV narrower than the measured band gap.", "The remaining notes are on the crystal's structure and ground state.", "In our tests on five chlorides and bromides, the gap in r²SCAN with a U was up to 1.5 eV too narrow.", "With spin–orbit coupling a gap in r²SCAN+U+rVV10 is usually too narrow, so it needn't be nearer the real one than the gap without.", "r²SCAN+U+rVV10 can choose the wrong magnetic order, or give one to a crystal that really has none."], "values": {"refractive_index_at_long_wavelengths": 1.72, "electronic_permittivity": 2.96, "refractive_index_at_589_nm": 1.76, "refractive_index_at_589_nm_by_polarisation": {"along b": 1.72, "at 20° from c": 1.74, "at 36° from a": 1.81}, "birefringence_at_long_wavelengths": 0.071, "birefringence_at_589_nm": 0.083, "abbe_number": 28, "onset_of_direct_absorption_at_1_per_μm_eV": 4.6, "onset_above_band_gap_eV": 0.2, "onset_of_direct_absorption_at_10_per_μm_eV": 4.92, "direct_absorption_at_589_nm_per_μm": 0, "efficiency_of_an_ideal_solar_cell_0.5_μm_thick_by_direct_absorption_percent": 0.0}, "structure": {"cell": {"a": 7.54, "b": 4.334, "c": 10.208, "beta": 105.75}, "sites": [["Na", "2e", 0.2401, 0.25, 0.4267], ["Mn", "2e", 0.4551, 0.25, 0.8367], ["I", "2e", 0.0939, 0.25, 0.6969], ["Cl", "2e", 0.3882, 0.25, 0.0757], ["Cl", "2e", 0.5781, 0.25, 0.6423]], "relaxed_in": "r²SCAN+U+rVV10 (U = 1.7 eV on Mn)", "starting_structure": "a calculated one from the Alexandria database"}, "ground_state": {"method": "r²SCAN+U+rVV10", "program": "dft", "energy_above_hull_meV_per_atom": 97, "magnetic_order": "antiferromagnetic"}, "notes_on_the_results": {"notes": ["Every transition is moved up by 0.65 eV, which makes the least direct gap 4.40 eV, as in HSE06. That is also its band gap, to within 0.02 eV.", "The transition across r²SCAN+U+rVV10's least direct gap is forbidden or nearly so: its Kane energy 2|p|²/m is under 0.01 eV. The first transition at that point whose mean Kane energy is 1 eV or more lies 1.63 eV higher.", "Some polarisation reaches 1 per μm at 4.53 eV, and at 4.85 eV all of them do, a spread of 0.32 eV. The first polarisation lies at 18° from b and the last at 19° from c, 88° apart.", "Up to 11 eV, the mean ε₂, smoothed by 0.1 eV, has peaks of 1.2 at 5.1 eV, 4.0 at 8.1 eV and 4.0 at 9.5 eV."]}, "run_times": {"this_property": ["HSE06 single point with band energies (20 atoms, 15 k-points, bands at 7 k-points, spin-polarised): 83 s on 32 vCPUs (Intel Xeon).", "r²SCAN+U+rVV10 single point with independent-particle optics (20 atoms, 72 k-points, 36-point k-mesh for the optics, 241 bands, k·p interpolation between the k-points, spin-polarised): 3.6 min on 16 vCPUs (Intel Xeon).", "r²SCAN+U+rVV10 single point with independent-particle optics (20 atoms, 72 k-points, 1 k-point for the optics, 73 empty bands, spin-polarised): 2.8 min on 16 vCPUs (Intel Xeon).", "Together these used 2.4 vCPU-hours."]}}